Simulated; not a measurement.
{"formula": "Fe2As", "space_group": "P4/nmm", "property": "sound speeds, the Debye temperature, and rough estimates of the thermal conductivity", "method": {"name": "Christoffel's equation for sound, starting from the crystal as relaxed in optB86b-vdW", "program": "VASP 6.6.1", "run_in": "optB86b-vdW", "by_quantity": ["Debye temperature, longitudinal speed of sound, transverse speed of sound: optB86b-vdW, from the elastic constants"], "in_general": "The elastic constants, from strained cells in the ground state's own method, give the speeds and the Debye temperature. Cahill's model gives the conductivity of a glass, and Slack's formula a rough one for the crystal, with no scattering calculated and the anharmonicity guessed from Poisson's ratio. In our test on 51 measured crystals, with r²SCAN's elastic constants, Slack's was typically off by a factor of 2.6, either way. The ground state's own program gives the stresses. Our own scripts fit the elastic constants to them, and apply the published formulas."}, "structure": {"origin_choice": 2, "cell": {"a": 3.591, "c": 5.815}, "sites": [["Fe", "2a", 0.75, 0.25, 0], ["Fe", "2c", 0.25, 0.25, 0.327], ["As", "2c", 0.25, 0.25, 0.7329]], "relaxed_in": "optB86b-vdW", "starting_structure": "a measured one from the Crystallography Open Database"}, "values": {"longitudinal_sound_speed_of_a_polycrystal_in_km/s": 5.02, "shear_sound_speed_of_a_polycrystal_in_km/s": 2.19, "Debye_mean_of_the_sound_speeds_in_km/s": 2.45, "highest_sound_speed_in_any_direction_in_km/s": 6.09, "lowest_sound_speed_in_any_direction_in_km/s": 1.67, "acoustic_impedance_of_a_polycrystal_in_MRayl": 41.5, "Debye_temperature_from_the_elastic_constants_in_K": 314, "least_lattice_thermal_conductivity_at_300_K_by_Cahill's_model_in_W/(m_K)": 0.87, "lattice_thermal_conductivity_at_300_K_by_Slack's_formula_in_W/(m_K)": null}, "notes_on_the_results": {"notes": ["Sound, from the elastic constants by VASP's optB86b-vdW: in a polycrystal 5.02 km/s lengthwise and 2.19 in shear, from a bulk modulus of 156 GPa, a shear modulus of 39.7 GPa and a density of 8.27 g/cm³. Its acoustic impedance is 41.5 MRayl.", "The three waves' speeds in km/s are 4.97, 2.63 and 1.67 along a; 6.09, 1.67 and 1.67 along c. Over all directions they range from 1.67 to 6.09.", "Debye temperature: 314 K, from a mean speed of 2.45 km/s, which is over the single crystal's directions and weights the slowest waves most.", "Cahill's model gives 0.87 W/(m K) at 300 K for the conductivity that its lattice would have as a glass, which is roughly the least that it could have.", "In optB86b-vdW it is a metal, whose electrons carry and scatter heat, so Slack's estimate is left out."]}, "run_times": {"this_calculation": ["The learned potential PET-OMat, finite-difference Hessian to precondition DFT's relaxation, 5 runs (12 atoms): 10 to 11 s each on 4 vCPUs (Intel Xeon), summing to 54 s.", "VASP, optB86b-vdW relaxation in a fixed cell for the elastic constants, 5 runs (12 atoms, 1,280 k-points, spin-polarised): from 23 min (2 steps) to 4.1 h (4 steps) on 16 vCPUs (AMD EPYC), summing to 11 h.", "Together these used 173 vCPU-hours."]}}